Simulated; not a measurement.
{"formula": "Nb3WMo2", "space_group": "Imma", "property": "relaxed structure and formation energy", "method": {"name": "r²SCAN", "program": "dft", "known_error": "On alloys and other crystals with few anions or none in our tests, it missed measured formation enthalpies by 0.05 eV per atom and volumes by 1.5% on average. Its competing phases and elements may have used any of our builds. Put on one zero, their energies agreed within 0.13 meV per atom in nine of ten, but about one magnetic run in fifty ended in another state."}, "notes": ["A learned potential took the relaxation's first steps, and DFT finished it. No distortion of lower symmetry was looked for, except any that an order of spins or orbitals brings, so the crystal may be unstable against one.", "The values with spin–orbit coupling rest on a further run, with no atom moved. All the others leave it out.", "The hull is built from a list of measured and predicted phases of these elements, in the same method. Most of those were relaxed by a learned potential and then loosely by DFT, which in a few left the potential's cell as it was.", "In our tests the cohesive energies of 22 transition metals missed by 0.4 eV per atom on average, and a compound carries its elements' errors in proportion.", "The states at the Fermi level are averaged over about 0.1 eV.", "A label such as Nb1 counts that element's sites, in the structure's order.", "The formation energy is relative to bcc Nb, bcc W and bcc Mo.", "Our list of phases has no other structure of this formula, so none was compared."], "values": {"formation_energy_eV_per_atom": -0.099, "energy_above_hull_meV_per_atom": 10, "cohesive_energy_eV_per_atom": 6.52, "band_gap_eV": 0.0, "states_at_fermi_level_per_eV_per_atom": 0.56, "unenhanced_sommerfeld_coefficient_mJ_per_K2_per_mol_of_atoms": 1.31, "density_g_per_cm3": 10.83, "volume_Å3_per_atom": 16.72, "magnetic_order": "none", "formation_energy_with_spin_orbit_eV_per_atom": -0.094, "band_gap_with_spin_orbit_eV": 0.0, "states_at_fermi_level_with_spin_orbit_per_eV_per_atom": 0.55, "dimensions_of_bonding": 3, "is_polar": false, "nearest_neighbours_Å": {"Nb–Mo": 2.78, "Nb–W": 2.79}, "neighbours": {"Nb1": "6 Mo at 2.79 Å, 2 W at 2.80 Å and 6 Nb at 3.22 Å", "Nb2": "5 Mo (1 at 2.78 and 4 at 2.79 Å), 3 W at 2.79 Å and 6 Nb at 3.21 to 3.24 Å", "W": "8 Nb (6 at 2.79 and 2 at 2.80 Å), 2 W at 3.21 Å and 4 Mo at 3.22 Å", "Mo1": "8 Nb at 2.79 Å, 2 W at 3.22 Å and 4 Mo at 3.23 Å", "Mo2": "8 Nb (2 at 2.78 and 6 at 2.79 Å), 2 W at 3.22 Å and 4 Mo (2 at 3.22 and 2 at 3.23 Å)"}, "lowest_mixture_of_other_formulas": [{"formula": "Nb5Mo4", "space_group": "P-3m1", "share_of_atoms": 0.545, "formation_energy_eV_per_atom": -0.125, "structure_is_by_analogy": true}, {"formula": "Nb3W2Mo3", "space_group": "Immm", "share_of_atoms": 0.242, "formation_energy_eV_per_atom": -0.117, "structure_is_by_analogy": true}, {"formula": "NbW", "space_group": "Fd-3m", "share_of_atoms": 0.212, "formation_energy_eV_per_atom": -0.058, "structure_is_from": "OQMD"}], "energy_above_that_mixture_meV_per_atom": 10}, "structure": {"cell": {"a": 4.556, "b": 6.443, "c": 13.669}, "sites": [["Nb", "4a", 0, 0, 0], ["Nb", "8h", 0, 0.0011, 0.3337], ["W", "4e", 0, 0.25, 0.8326], ["Mo", "4e", 0, 0.25, 0.1665], ["Mo", "4e", 0, 0.25, 0.5008]], "relaxed_in": "r²SCAN", "before_relaxation": {"source": "a calculated one from the Alexandria database", "space_group": "Imma", "cell": {"a": 4.584, "b": 6.483, "c": 13.692}, "sites": [["Nb", "4a", 0, 0, 0], ["Nb", "8h", 0, 0.0012, 0.3336], ["W", "4e", 0, 0.25, 0.8326], ["Mo", "4e", 0, 0.25, 0.1664], ["Mo", "4e", 0, 0.25, 0.5008]]}}, "notes_on_the_results": {"notes": ["The relaxed crystal is itself among the listed phases, one from Alexandria.", "No lower state came from starting with parallel or opposed spins."]}, "run_times": {"relaxation_and_ground_state": ["The learned potential PET-MAD, first guess at the structure, which DFT may not use (12 atoms): 19 s on 4 vCPUs (Intel Xeon).", "r²SCAN single point, 8 runs (12 atoms): from 11 s (160 k-points, light settings) to 34 s (160 k-points, spin-polarised, light settings) on 4 vCPUs (AMD EPYC), summing to 2.7 min.", "r²SCAN single point, 3 runs: from 12 s (12 atoms, 480 k-points) to 21 s (24 atoms, 80 k-points, spin-polarised, light settings) on 16 vCPUs (AMD EPYC), summing to 48 s.", "r²SCAN relaxation, 2 runs (12 atoms): 9 s (192 k-points, 5 steps) and 19 s (480 k-points, 4 steps) on 16 vCPUs (AMD EPYC).", "r²SCAN single point with band energies (12 atoms, 240 k-points, bands at 194 k-points): 18 s on 16 vCPUs (AMD EPYC).", "r²SCAN single point with density of states (12 atoms, 135 k-points, 1,080-point k-mesh for the density of states): 10 s on 16 vCPUs (AMD EPYC).", "r²SCAN+SOC single point with density of states (12 atoms, 135 k-points, 1,080-point k-mesh for the density of states): 38 s on 16 vCPUs (AMD EPYC).", "Together these used 50 vCPU-minutes."]}}